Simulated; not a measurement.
{"formula": "Ba5Bi2O2", "space_group": "P4/mmm", "property": "Seebeck coefficient against doping and temperature", "of": {"carriers": "electrons"}, "method": {"name": "Boltzmann equation at a constant relaxation time, on r²SCAN's bands with spin–orbit coupling and without rVV10", "program": "The DFT code and BoltzTraP2 26.3.1", "known_error": "In our tests on six undoped semimetals at 300 K, it had the wrong sign in four, and missed the measured coefficients by 9 to 177 μV/K. In later tests with the DFT code on ScAs and WSi₂, whose bands overlap by over 1 eV, it had the right signs, and missed their small coefficients by up to 7 μV/K. In our tests on 18 doped crystals with gaps under 1 eV in r²SCAN, it missed 76 measured coefficients by 24 μV/K in the median, and nine in ten by under 100. Our checks add no k-points between the lines that a note describes, so a value can occasionally be off by several times what they show, above all where many bands cross near an edge, as in a supercell."}, "notes": ["The undoped values hang on the gap, and the coefficient above all on the assumption that electrons and holes have the same relaxation time.", "Each mass is that of one parabolic band with as many electrons and the same conductivity or Seebeck coefficient. Those are of the electrons alone, and count the undoped crystal's own among them.", "The values without an axis are for grains of all orientations side by side.", "While one sign of carrier conducts, the coefficient depends on how the relaxation time changes with energy, and not on its length. The second set of values has scattering in proportion to the density of states, which in doped crystals missed measurements by more, nearly always falling short, and sometimes had the wrong sign.", "The highest power factor is sought among the dopings of 10¹⁷ to 10²¹ per cm³ that give the coefficient the carriers' own sign, and leave the Fermi level within 0.5 eV of the gap.", "Doping only moves the Fermi level in the static crystal's bands, which is crude at 10²¹ per cm³. Phonon drag and polarons are left out, and whether the crystal can be so doped or so heated isn't calculated.", "The remaining notes are on the crystal's structure and ground state.", "Without spin–orbit coupling, the gap in r²SCAN+rVV10 of a compound of Pb, Bi or Po can be far wider than the real one, as it is in PbTe and Bi₂Te₃.", "With spin–orbit coupling a gap in r²SCAN+rVV10 is usually too narrow, so it needn't be nearer the real one than the gap without."], "caution": "Some of these results are doubtful; see the notes after them.", "structure": {"cell": {"a": 5.361, "c": 10.604}, "sites": [["Ba", "1a", 0, 0, 0], ["Ba", "4i", 0, 0.5, 0.28], ["Bi", "1c", 0.5, 0.5, 0], ["Bi", "1d", 0.5, 0.5, 0.5], ["O", "2g", 0, 0, 0.2409]], "relaxed_in": "r²SCAN+rVV10", "starting_structure": "a calculated one from the Alexandria database"}, "values": {"net_doping_per_cm3": [1e+18, 1e+19, 1e+20, 1e+21], "seebeck_coefficient_microvolt_per_K": {"300 K": [-75, -137, -47, null], "600 K": [-6, -116, -92, null], "900 K": [8, -46, -124, null]}, "seebeck_coefficient_with_scattering_by_density_of_states_microvolt_per_K": {"300 K": [12, null, -13, null], "600 K": [32, -14, -31, null], "900 K": [22, 7, -38, null]}, "seebeck_coefficient_by_axis_microvolt_per_K": {"a": {"300 K": [86, -130, -59, null], "600 K": [114, -12, -112, null], "900 K": [104, 54, -140, null]}, "c": {"300 K": [-224, -140, -41, null], "600 K": [-161, -183, -82, null], "900 K": [-116, -145, -114, null]}}, "conductivity_over_relaxation_time_1e18_per_ohm_m_s": {"300 K": [0.35, 1.2, 7.6, null], "600 K": [1.2, 1.5, 7.1, null], "900 K": [2.4, 2.5, 6.7, null]}, "conductivity_over_relaxation_time_by_axis_1e18_per_ohm_m_s": {"a": {"300 K": [0.25, 0.48, 3.7, null], "600 K": [1.0, 0.87, 3.7, null], "900 K": [2.1, 1.9, 3.7, null]}, "c": {"300 K": [0.55, 2.7, 15, null], "600 K": [1.5, 2.7, 14, null], "900 K": [3.2, 3.7, 13, null]}}, "undoped_seebeck_coefficient_microvolt_per_K": {"300 K": 7, "600 K": 11, "900 K": 15}, "undoped_seebeck_coefficient_with_scattering_by_density_of_states_microvolt_per_K": {"300 K": 46, "600 K": 36, "900 K": 23}, "undoped_seebeck_coefficient_by_axis_microvolt_per_K": {"a": {"300 K": 143, "600 K": 124, "900 K": 108}, "c": {"300 K": -207, "600 K": -151, "900 K": -111}}, "undoped_conductivity_over_relaxation_time_1e18_per_ohm_m_s": {"300 K": 0.34, "600 K": 1.2, "900 K": 2.4}, "undoped_conductivity_over_relaxation_time_by_axis_1e18_per_ohm_m_s": {"a": {"300 K": 0.31, "600 K": 1.0, "900 K": 2.1}, "c": {"300 K": 0.39, "600 K": 1.5, "900 K": 3.1}}, "undoped_carriers_of_each_sign_per_cm3": {"300 K": 1.1e+18, "600 K": 5.2e+18, "900 K": 1.4e+19}, "fermi_level_above_the_conduction_band_bottom_eV": {"300 K": [0.0, 0.06, 0.23, null], "600 K": [-0.02, 0.03, 0.21, null], "900 K": [-0.02, 0.01, 0.19, null]}, "conductivity_mass_in_electron_masses": {"300 K": [0.2, 0.24, 0.37, null], "600 K": [0.28, 0.29, 0.4, null], "900 K": [0.35, 0.35, 0.43, null]}, "seebeck_mass_in_electron_masses": {"300 K": [0.24, 0.27, 0.34, null], "600 K": [0.29, 0.3, 0.36, null], "900 K": [0.33, 0.34, 0.38, null]}, "highest_power_factor_over_relaxation_time_1e10_W_per_m_K2_s": {"300 K": 2.4, "600 K": 6.2, "900 K": 11}, "doping_at_that_power_factor_per_cm3": {"300 K": 2e+19, "600 K": 7e+19, "900 K": 2e+20}, "seebeck_coefficient_at_that_power_factor_microvolt_per_K": {"300 K": -114, "600 K": -110, "900 K": -104}, "gap_of_these_bands_eV": 0.02}, "ground_state": {"method": "r²SCAN+rVV10", "program": "dft", "energy_above_hull_meV_per_atom": 42, "magnetic_order": "none"}, "notes_on_the_results": {"notes": ["The undoped crystal's own electrons and holes change the coefficient by 10 μV/K or more up to 10¹⁸ per cm³ at 300 K, up to 10¹⁹ at 600 K and up to 10²⁰ at 900 K, and the second set's often at heavier doping and lower temperature too. Those values, of which some even have their sign reversed, hang on the gap, and on giving electrons and holes the same relaxation time. r²SCAN usually makes a gap too narrow. HSE06 gives these bands a gap of 0.16 eV.", "The bands have a gap of 0.02 eV, against a gap of 0.51 eV without spin–orbit coupling. A narrow gap or an overlap can change much with the method, and these results with it.", "Within 0.3 eV of their bottom, the conduction bands have minima at Γ (one valley).", "The sums count the calculated bands' states within 1.2 eV of the band edges, with BoltzTraP2's limit on the Fermi function's argument (fd._FD_XMAX) set to 60. For the second set, our script finds the mean squared velocity at each energy in bins of 0.005 meV, on up to eight randomly shifted k-meshes.", "BoltzTraP2 interpolated the bands from 334 k-points that symmetry leaves distinct, and misses further points near the edges by about 1 meV. The crystal's lattice planes lie up to 10.6 Å apart, so each k-point near a band edge was put on a line of 16 across the zone, at right angles to those planes. As a check, the sums were repeated with lines of half as many, and with a Fourier series that is smoother from one line to the next, and on a coarser mesh of the interpolated bands, each time with other random shifts. That changes the given tables of Seebeck coefficients and conductivities by 5% or less, with a coefficient's size taken as at least 86 μV/K and at most 500. Any that it changes by over 5%, or doesn't give, is null, as is an axis's coefficient wherever its conductivity is. So is any mass or power factor that rests on one, or itself changes by over 10%, or whose best doping isn't settled.", "A Seebeck coefficient is also null where the Fermi level would lie over 0.5 eV beyond the gap, which wasn't calculated."]}, "run_times": {"this_property": ["r²SCAN single point, 2 runs (9 atoms): 7 s (128 k-points) and 10 s (36 k-points) on 4 vCPUs.", "r²SCAN single point with band energies, 2 runs (9 atoms, 64 k-points): 7 s (bands at 3 k-points) and 16 s (bands at 63 k-points) on 4 vCPUs.", "r²SCAN+SOC single point with band energies, 4 runs (9 atoms, 64 k-points): from 14 s (bands at 24 k-points) to 21 s (bands at 31 k-points) on 16 vCPUs (AMD EPYC), summing to 65 s.", "r²SCAN+SOC single point with band energies, 2 runs (9 atoms, 64 k-points, bands at 130 k-points): 2.4 to 3.6 min each on 4 vCPUs (Intel Xeon).", "BoltzTraP2, band interpolation and Boltzmann transport, 4 runs (9 atoms, 7 bands): from 13 s to 23 s (both of those: 334 irreducible k-points) on 4 vCPUs (AMD EPYC), summing to 66 s.", "BoltzTraP2, band interpolation and search for valleys (9 atoms, 7 bands, 80 irreducible k-points): 3 s on 4 vCPUs (AMD EPYC).", "Together these used 48 vCPU-minutes."]}}